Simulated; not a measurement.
{"formula": "Y2IrSn", "space_group": "P4/mmm", "property": "relaxed structure and formation energy", "method": {"name": "r²SCAN", "program": "our DFT code", "known_error": "On alloys and other crystals with few anions or none in our tests, it missed measured formation enthalpies by 0.05 eV per atom and volumes by 1.5% on average. Its competing phases and elements may have used any of our builds. Put on one zero, their energies agreed within 0.13 meV per atom in nine of ten, but about one magnetic run in fifty ended in another state."}, "notes": ["A learned potential took the relaxation's first steps, and DFT finished it. No distortion of lower symmetry was looked for, except any that an order of spins or orbitals brings, so the crystal may be unstable against one.", "The values with spin–orbit coupling rest on a further run, with no atom moved. All the others leave it out. In our tests on six compounds, our DFT code and VASP differed by 0.01 eV per atom on average in the coupling's effect on the formation energy.", "The hull is built from a list of measured and predicted phases of these elements, in the same method. Most of those were relaxed by a learned potential and then loosely by DFT, which in a few left the potential's cell as it was.", "In our tests the cohesive energies of 22 transition metals missed by 0.4 eV per atom on average, and a compound carries its elements' errors in proportion.", "The states at the Fermi level are averaged over about 0.1 eV.", "The formation energy is relative to hcp Y (ferromagnetic in r²SCAN, unlike the real metal; the moments lower that metal by about 40 meV per Y atom), fcc Ir and grey Sn.", "r²SCAN puts grey tin, the reference for Sn, about 0.1 eV per atom too far below white tin, the metal (against the real difference in Mehl et al., arXiv:2010.07168). So a metal's formation energy can be about 0.1 eV too high for each Sn atom, as our fit to measured intermetallics also finds, with a wide scatter. That changes its energy above the hull only where elemental Sn is a competing phase."], "caution": "Some of these results are doubtful; see the notes after them.", "structure": {"cell": {"a": 3.409, "c": 8.046}, "sites": [["Y", "2g", 0, 0, 0.2128], ["Ir", "1c", 0.5, 0.5, 0], ["Sn", "1d", 0.5, 0.5, 0.5]], "relaxed_in": "r²SCAN", "before_relaxation": {"source": "a calculated one from the Alexandria database", "space_group": "P4/mmm", "cell": {"a": 3.467, "c": 7.923}, "sites": [["Y", "2g", 0, 0, 0.212], ["Ir", "1c", 0.5, 0.5, 0], ["Sn", "1d", 0.5, 0.5, 0.5]]}}, "values": {"formation_energy_eV_per_atom": -0.798, "energy_above_hull_meV_per_atom": 93, "cohesive_energy_eV_per_atom": 5.45, "band_gap_eV": 0.0, "states_at_fermi_level_per_eV_per_atom": 0.62, "unenhanced_sommerfeld_coefficient_mJ_per_K2_per_mol_of_atoms": 1.46, "density_g_per_cm3": 8.68, "volume_Å3_per_atom": 23.38, "magnetic_order": "none", "list_of_orders": [{"order": "spins opposed in all of the Ir–Ir pairs at 8.04 Å (0.2 μB on Ir)", "energy_meV_per_magnetic_atom": -4.8}, {"order": "parallel spins (0.2 μB on Ir)", "energy_meV_per_magnetic_atom": -4.2}, {"order": "spins opposed in half of the Ir–Ir pairs at 8.04 Å (0.2 μB on Ir)", "energy_meV_per_magnetic_atom": -4.1}, {"order": "no moments", "energy_meV_per_magnetic_atom": 0}], "formation_energy_with_spin_orbit_eV_per_atom": -0.783, "band_gap_with_spin_orbit_eV": 0.0, "states_at_fermi_level_with_spin_orbit_per_eV_per_atom": 0.64, "dimensions_of_bonding": 3, "is_polar": false, "nearest_neighbours_Å": {"Y–Ir": 2.96, "Y–Sn": 3.34}, "neighbours": {"Y": "4 Ir at 2.96 Å, 4 Sn at 3.34 Å and 5 Y (4 at 3.41 and 1 at 3.42 Å)", "Ir": "8 Y at 2.96 Å and 4 Ir at 3.41 Å", "Sn": "8 Y at 3.34 Å and 4 Sn at 3.41 Å [cuboctahedron]"}, "lowest_mixture_of_other_formulas": [{"formula": "Y5Sn4", "space_group": "Pnma", "share_of_atoms": 0.391, "formation_energy_eV_per_atom": -0.891, "structure_is_from": "the Materials Project"}, {"formula": "Y2Ir2Sn", "space_group": "C2/c", "share_of_atoms": 0.38, "formation_energy_eV_per_atom": -0.91, "structure_is_from": "Alexandria"}, {"formula": "Y4Ir3", "space_group": "R-3m", "share_of_atoms": 0.228, "formation_energy_eV_per_atom": -0.859, "structure_is_from": "Alexandria"}], "energy_above_that_mixture_meV_per_atom": 93}, "notes_on_the_results": {"notes": ["Another structure of this formula, one from Alexandria in space group P2_1/m, lies 85 meV per atom below the crystal. That structure has a formation energy of −0.884 eV per atom and 25.0 Å³ per atom, and is listed with 8 atoms in its primitive cell. On its own mesh of k-points, that structure's gap is zero in r²SCAN.", "This is the lowest state found from nine collinear starts. The list's distances and energies, per Ir, are from rougher runs with fewer k-points, on the structure relaxed from parallel spins. With the two compared states relaxed and with the full k-points, the lowest of them loses its moments."]}, "run_times": {"relaxation_and_ground_state": ["The learned potential PET-MAD, first guess at the structure, which DFT may not use (4 atoms): 15 s on 4 vCPUs (AMD EPYC).", "Our DFT code, r²SCAN single point, 13 runs: from 7 s (4 atoms, 300 k-points, light settings) to 60 s (16 atoms, 100 k-points, spin-polarised, light settings) on 4 vCPUs (Intel Xeon), summing to 5.2 min.", "Our DFT code, r²SCAN relaxation, 5 runs (4 atoms, 384 k-points): from 13 s (5 steps) to 22 s (spin-polarised, 2 steps) on 4 vCPUs (Intel Xeon), summing to 87 s.", "Our DFT code, r²SCAN relaxation, 3 runs (4 steps): from 12 s (4 atoms, 2,250 k-points) to 16 s (8 atoms, 256 k-points, spin-polarised) on 16 vCPUs (Intel Xeon), summing to 40 s.", "Our DFT code, r²SCAN single point with band energies (4 atoms, 486 k-points, bands at 234 k-points): 13 s on 4 vCPUs (Intel Xeon).", "Our DFT code, r²SCAN single point with density of states (4 atoms, 1,600 k-points): 28 s on 4 vCPUs (Intel Xeon).", "Our DFT code, r²SCAN+SOC single point with density of states (4 atoms, 1,600 k-points): 38 s on 16 vCPUs (Intel Xeon).", "Together these used 51 vCPU-minutes."]}}